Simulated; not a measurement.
{"material": "amorphous Fe₄₈B₃₀Co₂₂", "nominal_atomic_percent": {"B": 30.0, "Co": 22.0, "Fe": 48.0}, "how_its_cells_were_made": "The learned potential PET-OMat-S 1.0 cooled 4 melts of about 100 atoms (starting temperature 2500 to 2600 K) at 69 to 73 K/ps, with its pressure corrected to DFT's, to 45% of their starting temperature, and then to 300 K in a few ps. VASP, in r²SCAN at one k-point, with collinear spin from a ferromagnetic start, then relaxed each glass's atoms and volume at 0 K. So fast a quench leaves more disorder than a real glass has, and the composition may really crystallise or unmix.", "cell": "Number 2 of 4. One cell's values scatter about the glass's.", "atoms_in_the_cell": {"B": 30, "Co": 22, "Fe": 48}, "structure": {"method": "A learned potential's quench, relaxed in r²SCAN by VASP.", "cubic_cell_side_angstrom": 9.864, "positions_angstrom": {"B": [[2.73, 0.67, 9.24], [2.07, 2.02, 2.38], [4.58, 9.02, 3.4], [3.2, 3.63, 0.49], [7.63, 0.36, 7.85], [6.05, 3.37, 5.68], [6.07, 6.12, 4.16], [3.5, 5.85, 6.32], [1.41, 0.74, 3.43], [6.15, 9.56, 3.99], [2.63, 6.7, 2.83], [0.11, 9.15, 0.9], [1.05, 7.26, 3.57], [2.94, 5.04, 3.15], [9.49, 6.89, 2.68], [4.53, 7.81, 7.82], [6.76, 8.61, 0.9], [1.58, 6.32, 9.4], [0.86, 2.56, 5.91], [8.79, 8.97, 4.76], [7.9, 2.48, 3.19], [8.55, 4.2, 3.93], [8.22, 6.47, 9.3], [1.26, 8.64, 7.51], [4.65, 6.4, 0.4], [0.79, 0.32, 6.82], [6.56, 4.56, 1.62], [0.55, 3.42, 7.45], [3.96, 9.63, 0.27], [6.05, 2.92, 8.98]], "Co": [[7.37, 0.32, 5.66], [1.49, 3.84, 1.77], [1.9, 4.35, 8.97], [5.04, 4.37, 0.22], [8.09, 0.19, 0.95], [1.84, 2.17, 0.21], [9.83, 0.8, 5.0], [1.9, 1.86, 7.62], [9.14, 1.68, 7.21], [8.14, 6.64, 7.15], [1.29, 7.49, 1.44], [7.08, 7.84, 5.0], [3.82, 7.97, 1.71], [9.75, 3.17, 9.42], [2.43, 4.15, 6.63], [7.62, 8.46, 8.98], [9.26, 6.87, 4.84], [8.57, 7.69, 1.22], [7.78, 5.88, 2.97], [5.16, 8.18, 9.59], [6.15, 6.26, 8.4], [0.4, 5.16, 3.3]], "Fe": [[0.0, 4.59, 5.69], [4.99, 5.71, 2.43], [4.13, 3.43, 2.53], [0.15, 2.69, 3.71], [2.1, 6.03, 4.82], [5.83, 1.8, 4.18], [2.08, 0.03, 1.37], [4.01, 0.16, 7.72], [3.98, 2.6, 8.55], [0.47, 0.31, 9.01], [5.5, 0.06, 1.83], [4.04, 2.35, 5.94], [6.22, 8.78, 7.2], [6.47, 3.96, 3.58], [4.48, 4.67, 4.83], [5.14, 4.32, 7.34], [8.99, 8.85, 6.91], [3.61, 1.06, 3.39], [0.98, 8.49, 5.4], [9.77, 5.55, 0.79], [7.86, 0.47, 3.27], [4.23, 7.13, 4.25], [7.5, 4.45, 9.59], [6.14, 1.75, 7.14], [2.32, 3.35, 4.31], [8.61, 3.73, 1.76], [4.7, 9.67, 5.44], [1.41, 6.52, 7.17], [3.61, 6.07, 8.41], [2.53, 8.73, 3.65], [4.08, 1.73, 0.96], [2.89, 5.65, 1.04], [2.59, 8.24, 9.12], [5.93, 0.62, 9.31], [9.62, 5.24, 8.24], [0.0, 1.5, 1.6], [7.99, 2.6, 5.25], [6.27, 7.85, 2.79], [0.08, 7.71, 9.04], [7.71, 3.69, 7.4], [5.41, 6.64, 6.25], [7.29, 5.17, 5.51], [0.03, 9.0, 3.0], [6.5, 2.43, 1.46], [3.13, 8.01, 6.4], [7.91, 1.93, 9.32], [6.65, 6.47, 0.8], [2.36, 0.68, 5.49]]}}, "density": {"method": "The volume that VASP's r²SCAN gave after the learned potential's quench.", "known_error": "Against 31 measured amorphous metals it was 3% high on average, and its root-mean-square error in a change was 9%.", "g_per_cm3": 7.44}}